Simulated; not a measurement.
{"formula": "Mn3Cr3Nb2O16", "space_group": "P1", "property": "band gap and magnetic moments under pressure", "method": {"name": "r²SCAN+U (U = 1.7 eV on Mn and 1 eV on Cr), from cells of slightly less and more volume with the shape and atoms relaxed, at 0 K", "program": "dft", "known_error": "In our tests of r²SCAN on nine mostly stiff crystals without moments, the gap's dE/d ln V was on average 1.0 eV from the measured one and its dE/dP 7 meV per GPa, though a soft crystal's error per GPa can be many times that, and those tests say nothing of a magnet's slopes."}, "notes": ["The remaining notes are on the crystal's structure and ground state.", "In our tests on oxides, the gap in r²SCAN with a U missed measured ones by 0.5 eV on average, and was about as often too wide as too narrow.", "r²SCAN+U can choose the wrong magnetic order, or give one to a crystal that really has none."], "values": {"gap_slope_with_pressure_meV_per_GPa": -17.2, "gap_slope_with_log_volume_eV": 2.24, "least_direct_gap_slope_with_log_volume_eV": 2.46, "log_moment_slope_with_log_volume": 0.44, "hydrostatic_bulk_modulus_GPa": 131}, "structure": {"cell": {"a": 5.791, "b": 5.774, "c": 9.173, "alpha": 89.83, "beta": 90.99, "gamma": 119.5}, "sites": [["Mn", "1a", 0, 0, 0], ["Mn", "1a", 0.0011, 0.4933, 0.9998], ["Mn", "1a", 0.1837, 0.8312, 0.4951], ["Cr", "1a", 0.4953, 0.4942, 0.9982], ["Cr", "1a", 0.676, 0.3255, 0.4956], ["Cr", "1a", 0.6833, 0.8435, 0.5092], ["Nb", "1a", 0.182, 0.3342, 0.2823], ["Nb", "1a", 0.4927, 0.9958, 0.7838], ["O", "1a", 0.0112, 0.4986, 0.3837], ["O", "1a", 0.1524, 0.3219, 0.8935], ["O", "1a", 0.1624, 0.8272, 0.8857], ["O", "1a", 0.303, 0.6197, 0.119], ["O", "1a", 0.304, 0.1741, 0.1194], ["O", "1a", 0.3566, 0.1348, 0.6156], ["O", "1a", 0.3592, 0.7032, 0.6197], ["O", "1a", 0.5039, 0.9817, 0.3926], ["O", "1a", 0.5085, 0.5012, 0.382], ["O", "1a", 0.6691, 0.3292, 0.8821], ["O", "1a", 0.6679, 0.8335, 0.8842], ["O", "1a", 0.7968, 0.1345, 0.6252], ["O", "1a", 0.8492, 0.6714, 0.5889], ["O", "1a", 0.8427, 0.6673, 0.0962], ["O", "1a", 0.8725, 0.183, 0.1153], ["O", "1a", 1.0132, 0.0032, 0.3867]], "relaxed_in": "r²SCAN+U (U = 1.7 eV on Mn and 1 eV on Cr)", "starting_structure": "a calculated one from the Materials Project"}, "ground_state": {"method": "r²SCAN+U", "program": "dft", "energy_above_hull_meV_per_atom": 82, "band_gap_eV": 0.46, "magnetic_order": "ferromagnetic"}, "notes_on_the_results": {"notes": ["With 2% less and more volume (steps of 0.02 in ln V), and the shape and atoms relaxed, in the same magnetic order, the pressure changes by +2.74 and −2.49 GPa, which is a bulk modulus of 131 GPa. Each 1% of volume changes a by 0.28%, b by 0.31% and c by 0.43%, and the angles too.", "The r²SCAN+U gap changes by −43 meV when squeezed and by +47 meV when stretched, so dE/d ln V is 2.24 eV and dE/dP is −17.2 meV per GPa.", "The least direct gap changes by −49 meV when squeezed and by +49 meV when stretched, so its dE/d ln V is 2.46 eV and its dE/dP is −18.8 meV per GPa.", "The integral of the spin density's size, which is 0.79 μB per atom, changes by −0.87% when squeezed and by +0.91% when stretched, so d ln m/d ln V is 0.44. The net moment doesn't change."]}, "run_times": {"this_property": ["r²SCAN+U relaxation in a fixed cell, 9 runs (24 atoms, 168 k-points, spin-polarised): from 85 s (1 step) to 5.1 min (7 steps) on 16 vCPUs (AMD EPYC), summing to 33 min.", "r²SCAN+U single point with band energies, 3 runs (24 atoms, 168 k-points, spin-polarised): from 70 s (bands at 95 k-points) to 95 s (bands at 96 k-points) on 16 vCPUs (AMD EPYC), summing to 4.2 min.", "Together these used 10 vCPU-hours."]}}